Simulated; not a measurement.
{"formula": "BaAg2GeTe3S", "space_group": "P1", "property": "Pockels effect", "method": {"name": "r²SCAN perturbation theory for χ⁽²⁾, the Raman tensors and the Born charges, and r²SCAN+rVV10 finite displacements for the vibrations at Γ, in a clamped cell at 0 K and at low optical frequency", "program": "The DFT code, with our own scripts for combining those by Veithen, Gonze and Ghosez's formula", "known_error": "The error of these figures isn't known, since our tests against measurement counted no such run."}, "notes": ["The values leave out spin–orbit coupling.", "The remaining notes are on the crystal's structure and ground state.", "r²SCAN+rVV10 puts Cu's and Ag's filled d levels too high, so such a compound's gap is typically 0.6 to 1.1 eV too narrow, and can close."], "caution": "Some of these results are doubtful; see the notes after them.", "structure": {"cell": {"a": 6.524, "b": 7.013, "c": 6.829, "alpha": 114.2, "beta": 114.47, "gamma": 98.97}, "sites": [["Ag", "1a", 0, 0, 0], ["Ag", "1a", 0.2542, 0.241, 0.8432], ["Ba", "1a", 0.2477, 0.6668, 0.5414], ["Ge", "1a", 0.6744, 0.2162, 0.5119], ["Te", "1a", 0.6694, 0.2011, 0.1248], ["Te", "1a", 0.7518, 0.8579, 0.4951], ["Te", "1a", 1.0478, 0.5688, 0.9251], ["S", "1a", 0.3159, 0.2054, 0.4721]], "relaxed_in": "r²SCAN+rVV10", "starting_structure": "a calculated one from the Open Quantum Materials Database"}, "values": {"largest_r_pm_per_V": null, "largest_n3r_pm_per_V": null, "largest_n3r_over_the_permittivity_along_the_field_pm_per_V": null}, "ground_state": {"method": "r²SCAN+rVV10", "program": "dft", "energy_above_hull_meV_per_atom": 49, "magnetic_order": "none"}, "notes_on_the_results": {"notes": ["This run failed a check, so its figures are only in these notes, as calculated, and aren't given as values. In r²SCAN+rVV10 the gap is only 0.23 eV, under our limit of 0.3 eV, below which a response of third order may be far off. In r²SCAN+rVV10 the least direct gap is only 0.23 eV, under our limit of 0.7 eV, below which a response of third order depends strongly on the gap, and may not be converged. In r²SCAN+rVV10 the least direct gap is only 0.23 eV, under our limit of 0.3 eV, below which the response to a field may not be converged.", "The electrons' response keeps r²SCAN's own gap, which is about 0.3 eV on its k-mesh, though a mesh can miss the band edges. The cell is clamped, as above its acoustic resonances, so the part that a piezoelectric strain adds is left out.", "r in pm/V, with its electrons' and its ions' parts in brackets, and x along a and y in the plane of a and b: r₂₂ = +60.7 (+61.8, −1.10), r₃₃ = +46.4 (+46.0, +0.41), r₁₃ = +30.8 (+29.9, +0.83), r₅₁ = +27.9 (+27.9, −0.08), r₄₃ = +25.1 (+26.0, −0.92), r₃₂ = +20.2 (+25.3, −5.13), and the other independent entries are smaller.", "The largest coefficient for any polarisation of the light and direction of the field is 81.9 pm/V, for light polarised at θ = 50° from z and φ = 74° from x, and a field at θ = 46° from z and φ = 72° from x. The clamped permittivity along that field is 14.5.", "Of that coefficient, taken as positive, the electrons give +86.2 pm/V and the ions −4.23. The ions' largest parts come from the vibrations at 32 cm⁻¹ (−2.32 pm/V, with its kinetic energy 59% on Ag, 25% on Te and 15% on Ba), 68 cm⁻¹ (−2.03 pm/V, with 34% on Te, 32% on Ag and 26% on Ba) and 98 cm⁻¹ (−1.26 pm/V, with 47% on Te and 43% on Ba).", "The electrons' refractive index n at low frequency is 2.836 for light polarised at θ = 61° from z and φ = −153° from x; 2.983 at θ = 53° from z and φ = 93° from x; 3.111 at θ = 51° from z and φ = −36° from x (x lies along a, and z is normal to a and b). A field E changes the refractive index n by −n³rE/2.", "The product n³r reaches 2184 pm/V, for about the same light and field as r.", "The ratio of n³r to the clamped permittivity along the field reaches 154 pm/V, for light polarised at θ = 42° from z and φ = 66° from x, and a field at θ = 33° from z and φ = 64° from x. There n is 2.997, the clamped permittivity is 14.0, and r is 79.9 pm/V, of which the electrons give +83.6 pm/V and the ions −3.64. The ions' largest parts come from the vibrations at 32 cm⁻¹ (−1.96 pm/V, with its kinetic energy 59% on Ag, 25% on Te and 15% on Ba) and 98 cm⁻¹ (−1.56 pm/V, with 47% on Te and 43% on Ba).", "The remaining notes are on the crystal's structure and ground state.", "The crystal's relaxation moved far from the starting structure."]}, "run_times": {"this_property": ["r²SCAN DFPT Raman tensors and χ⁽²⁾ with their ground state (8 atoms, 4×4×4 k-mesh, 7×7×7 k-mesh for the density and further k-points of its own for the field's response): 18 min on 16 vCPUs (Intel Xeon).", "r²SCAN+rVV10 finite-difference Γ-point phonons with their ground state (8 atoms, 180 k-points): 9.3 min on 16 vCPUs (Intel Xeon).", "r²SCAN DFPT permittivity and Born charges with their ground state (8 atoms, 180 k-points, further k-points of its own for the field's response): 3.3 min on 16 vCPUs (AMD EPYC).", "Together these used 8.1 vCPU-hours."]}}